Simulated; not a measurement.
{"formula": "YH3", "space_group": "P6_3cm", "property": "surface energy and band edges", "of": {"face": "(1 0 -1 0)", "termination": "H, with YH at 0.14 Å, H at 0.31 Å and YH3 at 1.96 Å beneath it as cut"}, "method": {"name": "r²SCAN on a slab, with HSE06 for the band edges that are marked so", "program": "dft", "known_error": "In our tests on ten faces, ionisation energies were on average 0.4 eV off in HSE06 and 0.8 in r²SCAN, and up to 1.1 and 1.7 too low (MgO), and seven faces' affinities 0.3 and 0.4 eV off on average, and up to 0.9 and 1.2; the surface energy is untested."}, "notes": ["The slab is bare and stoichiometric. A learned potential (PET-OMat) chose its cut and starting positions, from which r²SCAN relaxed it, with its middle held. A reconstruction may have been missed."], "caution": "The crystal's structure or ground state is in some doubt; see the notes after the results.", "structure": {"cell": {"a": 6.331, "c": 6.607}, "sites": [["Y", "6c", 0.3292, 0, 0], ["H", "2a", 0, 0, 0.0651], ["H", "4b", "1/3", "2/3", 0.4545], ["H", "6c", 0.3001, 0, 0.3403], ["H", "6c", 0.3571, 0, 0.6586]], "relaxed_in": "r²SCAN", "starting_structure": "a calculated one from the Materials Project", "slab": {"atoms": 72, "thickness_A": 16.4, "surface_cell": {"a": 6.33, "b": 6.61, "gamma": 90.0}}}, "values": {"surface_energy_J_per_m2": 1.14, "ionisation_energy_eV": 2.89, "electron_affinity_eV": 2.76, "ionisation_energy_hse06_eV": 3.07, "electron_affinity_hse06_eV": 2.63, "gap_at_face_eV": 0.14, "tensile_surface_stress_averaged_over_directions_N_per_m": 0.4, "outer_atoms_move_out_from_slab_middle_A": {"H": 0.13}}, "ground_state": {"method": "r²SCAN", "program": "dft", "energy_above_hull_meV_per_atom": 0, "magnetic_order": "none"}, "notes_on_the_results": {"notes": ["The cut breaks 28.7 Y–H (2.14 to 2.57 Å) bonds per nm², besides 19.1 Y–Y (3.68 Å) contacts, for the two new faces together.", "The remaining notes are on the crystal's structure and ground state.", "In r²SCAN, a gap as narrow as this crystal's is often half the real one, or less."]}, "run_times": {"this_property": ["The learned potential PET-OMat, first guess at the structure, which DFT may not use (24 atoms): 10 s on 4 vCPUs (AMD EPYC).", "The learned potential PET-OMat, screening and relaxations of candidate slabs, 5 runs: from 1.9 min (at most 128 atoms, 1 face) to 5.8 min (at most 128 atoms, 9 faces) on 16 vCPUs, summing to 17 min.", "r²SCAN single point, 8 runs: from 8 s (48 atoms, 25 k-points, cell with vacuum) to 1.9 min (120 atoms, 10 k-points, cell with vacuum) on 16 vCPUs, summing to 4.3 min.", "r²SCAN single point, 4 runs: from 21 s (24 atoms, 150 k-points) to 45 s (24 atoms, 175 k-points) on 4 vCPUs (Intel Xeon), summing to 2.2 min.", "r²SCAN relaxation in a fixed cell, 5 runs (cell with vacuum): from 21 s (48 atoms, 16 k-points, 4 steps) to 69 s (72 atoms, 16 k-points, 5 steps) on 16 vCPUs, summing to 3.9 min.", "r²SCAN single point with band energies, 2 runs (cell with vacuum): 60 s (72 atoms, 25 k-points, bands at 16 k-points) and 1.9 min (144 atoms, 15 k-points, bands at 14 k-points) on 16 vCPUs.", "r²SCAN single point with band energies, 2 runs (24 atoms, bands at 1 k-point): 17 s (100 k-points) and 18 s (5×5×5 k-mesh) on 4 vCPUs (Intel Xeon).", "HSE06 single point (24 atoms, 100 k-points): 27 s on 16 vCPUs (AMD EPYC).", "HSE06 single point with band energies (24 atoms, 100 k-points, bands at 3 k-points): 53 s on 16 vCPUs (AMD EPYC).", "HSE06 single point, 2 runs (cell with vacuum): 24 s (48 atoms, 9 k-points) and 68 s (96 atoms, 6 k-points) on 16 vCPUs (AMD EPYC).", "Together these used 8.4 vCPU-hours.", "These runs were for 4 cuts of its faces together."]}}